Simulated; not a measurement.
{"material": "amorphous Zr₀.₆Si₀.₄O₁.₂₂N₀.₅₂ on 4H-SiC", "family": "amorphous insulators on GaN and silicon carbide", "design": {"channel": "4H-SiC", "host": "Zr", "guest": "Si", "share": 0.4, "nitrogen": 0.3}, "what": "one cell of amorphous Zr₀.₆Si₀.₄O₁.₂₂N₀.₅₂", "formula": "Zr24N20O50Si16", "method": "Quenched from the melt with the learned potential PET-MAD, which also gave the vibrations, and relaxed with its cell in r²SCAN (our DFT code). The gap with vibrations is from one snapshot, so its difference from the gap at rest is noisy. A gap is at Γ. It passes over one filled level for every 20 anions, and up to as many empty ones that are spread over fewer than ten atoms. The optical permittivity is from r²SCAN in VASP.", "check_against_measurements": {"summary": "Barriers for holes were compared with 18 photoemission values from three groups, mostly of simple oxides on GaN. A change of insulator within one group's values was 0.63 eV off, against 1.03 eV for predicting no change, but among the metal oxides alone it was hardly better than predicting no change. Barriers for electrons failed the same check (1.6 eV off, no better than no change), and oxynitrides, the interface's own dipole and the other properties are unchecked.", "properties": {"barrier for holes": {"bar": "missed, with an error in a change of 0.63 eV, where 0.5 was allowed and predicting no change gives 1.03", "least_change_taken_as_resolved": "0.65 eV"}}, "failed": {"barrier for electrons": "an error in a change of 1.63 eV, against a bar of 0.50 and 1.60 for predicting no change"}}, "known_limit": "Against 12 measured cases on GaN and SiC, ten of this method's conduction edges were within about 0.8 eV, as often high as low. MgO's was about 3 eV too low, and that of an oxide of Al and Ti 1.5 eV too high. So a change in the barrier for electrons between insulators was no better than predicting none.", "caveats": ["By our own rule, a cell is partly crystallised if its cations' strongest Bragg peak is over half a perfect crystal's. Glassy ones have 0.15 to 0.4 of it, and some lie between.", "The hybrid's gaps of these glasses can miss those of real films by about 2 eV either way. Silica's is 9.9 eV against a measured 8.9 (Afanas'ev and Stesmans, 2000), and MgO's barriers on GaN are 2.3 eV for holes and 0.1 for electrons, against a measured 1.2 and 2.8 (Supardan and colleagues, 2019)."], "quench_ps": 13.8, "partly_crystallised": false, "density_g_cm3": 3.776, "optical_permittivity_zz": 3.706, "gap_ev": {"r2scan": 3.632, "hse06": 4.58, "dielectric_dependent_pbe0": 5.517, "dielectric_dependent_pbe0_with_vibrations": 5.323}, "cations": {"Si": {"anions_around": 4.0, "median_bond_angstrom": 1.681}, "Zr": {"anions_around": 5.875, "median_bond_angstrom": 2.129}}, "largest_force_left_ev_angstrom": 0.043, "structure_from_learned_potential": {"lattice_angstrom": [[11.792, 0.0, 0.0], [0.0, 11.792, 0.0], [0.0, 0.0, 11.792]], "sites_fractional": [["O", 0.62, 0.5489, 0.9347], ["O", 0.5518, 0.3532, 0.8208], ["O", 0.9978, 0.6918, 0.0594], ["O", 0.398, 0.5055, 0.9996], ["O", 0.1777, 0.2677, 0.1435], ["Si", 0.9417, 0.1228, 0.8938], ["O", 0.9517, 0.261, 0.509], ["N", 0.5908, 0.4084, 0.1232], ["O", 0.1521, 0.4203, 0.6544], ["Zr", 0.1867, 0.6439, 0.8473], ["N", 0.9807, 0.2517, 0.8458], ["Si", 0.9657, 0.6486, 0.3917], ["N", 0.4691, 0.7498, 0.1333], ["O", 0.9366, 0.0859, 0.2573], ["Zr", 0.9112, 0.2384, 0.3477], ["O", 0.7969, 0.4895, 0.0788], ["Si", 0.4894, 0.4479, 0.2205], ["Zr", 0.8911, 0.2987, 0.032], ["Si", 0.048, 0.918, 0.7527], ["Zr", 0.9491, 0.8311, 0.98], ["Zr", 0.6686, 0.7546, 0.8171], ["O", 0.7645, 0.1464, 0.3687], ["O", 0.2942, 0.7107, 0.9489], ["Zr", 0.8074, 0.9885, 0.727], ["O", 0.4939, 0.5766, 0.2669], ["N", 0.3814, 0.8846, 0.776], ["O", 0.3552, 0.0999, 0.7518], ["O", 0.7106, 0.6076, 0.7236], ["O", 0.9165, 0.6864, 0.6536], ["O", 0.3168, 0.2601, 0.9702], ["O", 0.7249, 0.5326, 0.4741], ["Si", 0.1905, 0.5651, 0.3099], ["O", 0.3457, 0.3697, 0.723], ["O", 0.6282, 0.7314, 0.4139], ["N", 0.8413, 0.7566, 0.8677], ["N", 0.1317, 0.4836, 0.2009], ["Zr", 0.6149, 0.0974, 0.4382], ["Zr", 0.9557, 0.54, 0.1246], ["Zr", 0.2705, 0.413, 0.0536], ["O", 0.557, 0.1474, 0.8051], ["Zr", 0.6968, 0.2452, 0.7824], ["O", 0.9385, 0.4189, 0.6742], ["O", 0.7206, 0.9375, 0.3496], ["N", 0.943, 0.5213, 0.4677], ["O", 0.1703, 0.9735, 0.7284], ["Zr", 0.3069, 0.4992, 0.6089], ["O", 0.3649, 0.4008, 0.1946], ["Si", 0.9499, 0.7, 0.7894], ["Zr", 0.5085, 0.8379, 0.4553], ["O", 0.5685, 0.2354, 0.5177], ["N", 0.5909, 0.9633, 0.1377], ["N", 0.903, 0.7661, 0.444], ["O", 0.5466, 0.9867, 0.5605], ["Zr", 0.8224, 0.5215, 0.6224], ["Si", 0.4116, 0.6868, 0.2484], ["N", 0.9589, 0.915, 0.6406], ["Zr", 0.0532, 0.3906, 0.5194], ["Zr", 0.511, 0.001, 0.7231], ["Si", 0.2842, 0.9884, 0.8034], ["O", 0.6498, 0.9248, 0.7907], ["N", 0.8671, 0.6042, 0.2858], ["O", 0.6034, 0.7854, 0.9724], ["Zr", 0.7581, 0.7703, 0.3274], ["Zr", 0.7437, 0.0414, 0.2124], ["O", 0.7104, 0.7757, 0.165], ["Zr", 0.4068, 0.2582, 0.8219], ["O", 0.7589, 0.8412, 0.6262], ["N", 0.9756, 0.1413, 0.0322], ["N", 0.4998, 0.675, 0.7962], ["Zr", 0.6667, 0.2937, 0.2356], ["Si", 0.8226, 0.4966, 0.377], ["O", 0.1904, 0.4774, 0.9011], ["O", 0.7679, 0.2014, 0.1326], ["Si", 0.4961, 0.0347, 0.2213], ["O", 0.7363, 0.3459, 0.9363], ["O", 0.0956, 0.3082, 0.3596], ["O", 0.2851, 0.6324, 0.2361], ["Zr", 0.455, 0.6599, 0.976], ["Si", 0.8861, 0.8082, 0.5795], ["Zr", 0.0457, 0.4034, 0.8163], ["Si", 0.6779, 0.4526, 0.0155], ["Si", 0.0949, 0.3456, 0.2259], ["Si", 0.3972, 0.7471, 0.7201], ["N", 0.2856, 0.6492, 0.7021], ["N", 0.4846, 0.4915, 0.5903], ["N", 0.9554, 0.3388, 0.1939], ["O", 0.4508, 0.7762, 0.5972], ["Si", 0.5922, 0.8224, 0.108], ["O", 0.3971, 0.7648, 0.3586], ["N", 0.7785, 0.3661, 0.3492], ["Zr", 0.5954, 0.4005, 0.4969], ["N", 0.9651, 0.9879, 0.8497], ["N", 0.5831, 0.1424, 0.2638], ["O", 0.8969, 0.9413, 0.1071], ["O", 0.0075, 0.5801, 0.8181], ["Si", 0.9894, 0.046, 0.137], ["O", 0.2212, 0.5048, 0.4365], ["O", 0.6989, 0.393, 0.6596], ["O", 0.3754, 0.0681, 0.1632], ["O", 0.0937, 0.6606, 0.3458], ["Zr", 0.2427, 0.1127, 0.0755], ["O", 0.9907, 0.4353, 0.9873], ["O", 0.254, 0.0225, 0.9328], ["Zr", 0.5673, 0.5086, 0.748], ["O", 0.1214, 0.0095, 0.1413], ["O", 0.7989, 0.1236, 0.8684], ["O", 0.7389, 0.1222, 0.6564], ["O", 0.535, 0.3795, 0.3347], ["O", 0.4817, 0.9834, 0.3529], ["N", 0.0629, 0.788, 0.8233]]}, "structure_after_r2scan": {"lattice_angstrom": [[11.876, 0.05, 0.194], [0.05, 11.864, -0.036], [0.194, -0.036, 11.611]], "sites_fractional": [["O", 0.6198, 0.547, 0.9375], ["O", 0.5478, 0.3525, 0.8202], ["O", 0.9977, 0.6908, 0.0601], ["O", 0.3992, 0.5095, 0.0003], ["O", 0.1744, 0.2682, 0.1384], ["Si", 0.9473, 0.1244, 0.8907], ["O", 0.9462, 0.2671, 0.5109], ["N", 0.5881, 0.4051, 0.1253], ["O", 0.1554, 0.4214, 0.649], ["Zr", 0.1899, 0.6461, 0.8559], ["N", 0.9953, 0.2504, 0.8452], ["Si", 0.962, 0.6459, 0.3889], ["N", 0.4779, 0.7485, 0.1408], ["O", 0.9338, 0.0908, 0.2608], ["Zr", 0.9052, 0.2438, 0.3489], ["O", 0.7933, 0.4847, 0.0806], ["Si", 0.4845, 0.4445, 0.2243], ["Zr", 0.8894, 0.3, 0.0289], ["Si", 0.0478, 0.9157, 0.7514], ["Zr", 0.9447, 0.8286, 0.9834], ["Zr", 0.6756, 0.7562, 0.8112], ["O", 0.7569, 0.1551, 0.3641], ["O", 0.2982, 0.7157, 0.9521], ["Zr", 0.8093, 0.9917, 0.7293], ["O", 0.4853, 0.5718, 0.2742], ["N", 0.3818, 0.8837, 0.775], ["O", 0.3564, 0.0967, 0.7466], ["O", 0.7124, 0.6039, 0.726], ["O", 0.922, 0.681, 0.6546], ["O", 0.3207, 0.26, 0.9692], ["O", 0.7221, 0.5379, 0.4803], ["Si", 0.1892, 0.5655, 0.304], ["O", 0.3428, 0.3682, 0.7194], ["O", 0.6247, 0.7353, 0.4008], ["N", 0.8425, 0.75, 0.8718], ["N", 0.1323, 0.4833, 0.1949], ["Zr", 0.6122, 0.0954, 0.4409], ["Zr", 0.9524, 0.5384, 0.1221], ["Zr", 0.2739, 0.4135, 0.0538], ["O", 0.5546, 0.1481, 0.8022], ["Zr", 0.6929, 0.2462, 0.7774], ["O", 0.9427, 0.422, 0.678], ["O", 0.7224, 0.9434, 0.3518], ["N", 0.9394, 0.5184, 0.464], ["O", 0.1704, 0.9707, 0.7259], ["Zr", 0.3103, 0.4999, 0.6063], ["O", 0.3618, 0.3983, 0.1975], ["Si", 0.9549, 0.6964, 0.7914], ["Zr", 0.5026, 0.8371, 0.4524], ["O", 0.5678, 0.2347, 0.5232], ["N", 0.5947, 0.9629, 0.1376], ["N", 0.8988, 0.7628, 0.4449], ["O", 0.5481, 0.9802, 0.5618], ["Zr", 0.8234, 0.5177, 0.6245], ["Si", 0.4097, 0.685, 0.2526], ["N", 0.9586, 0.9102, 0.6404], ["Zr", 0.0536, 0.3913, 0.5173], ["Zr", 0.5146, 0.9981, 0.7273], ["Si", 0.2836, 0.9875, 0.7989], ["O", 0.6537, 0.9296, 0.7965], ["N", 0.864, 0.6052, 0.2844], ["O", 0.6063, 0.7862, 0.9704], ["Zr", 0.7607, 0.7767, 0.3247], ["Zr", 0.7441, 0.045, 0.2096], ["O", 0.7196, 0.7804, 0.1587], ["Zr", 0.4054, 0.2563, 0.8153], ["O", 0.7605, 0.831, 0.6394], ["N", 0.969, 0.1414, 0.0327], ["N", 0.5045, 0.6774, 0.7984], ["Zr", 0.6625, 0.2923, 0.2391], ["Si", 0.8169, 0.5, 0.3774], ["O", 0.1934, 0.4791, 0.905], ["O", 0.7655, 0.2046, 0.1301], ["Si", 0.4962, 0.0347, 0.2207], ["O", 0.7358, 0.3461, 0.9315], ["O", 0.0917, 0.3097, 0.3566], ["O", 0.2847, 0.6341, 0.2299], ["Zr", 0.4569, 0.6632, 0.9799], ["Si", 0.8871, 0.8023, 0.5838], ["Zr", 0.0541, 0.4029, 0.8136], ["Si", 0.6764, 0.4504, 0.0163], ["Si", 0.0915, 0.3475, 0.2219], ["Si", 0.4005, 0.7449, 0.7229], ["N", 0.2912, 0.6462, 0.7078], ["N", 0.4873, 0.4914, 0.5944], ["N", 0.9525, 0.3439, 0.1934], ["O", 0.4569, 0.7677, 0.5968], ["Si", 0.5979, 0.8226, 0.1078], ["O", 0.3877, 0.7616, 0.3653], ["N", 0.7701, 0.3704, 0.3536], ["Zr", 0.5981, 0.3988, 0.4975], ["N", 0.9637, 0.9874, 0.8501], ["N", 0.5818, 0.1402, 0.2644], ["O", 0.9, 0.9426, 0.113], ["O", 0.0166, 0.5803, 0.8201], ["Si", 0.9893, 0.0496, 0.1385], ["O", 0.2193, 0.5068, 0.4305], ["O", 0.7013, 0.3897, 0.659], ["O", 0.3781, 0.0682, 0.1615], ["O", 0.0894, 0.6589, 0.3407], ["Zr", 0.2466, 0.1146, 0.0753], ["O", 0.9854, 0.4365, 0.982], ["O", 0.252, 0.0243, 0.9306], ["Zr", 0.5671, 0.5102, 0.7531], ["O", 0.1214, 0.0184, 0.1424], ["O", 0.8063, 0.1326, 0.858], ["O", 0.7361, 0.1173, 0.6509], ["O", 0.5284, 0.3757, 0.3392], ["O", 0.478, 0.9841, 0.354], ["N", 0.063, 0.7876, 0.8235]]}, "run_times": ["r²SCAN and HSE06 on the channel's crystal in our DFT code (8 atoms): 8 s on 16 vCPUs (Intel Xeon).", "melt, quench and vibrations of the glass with PET-MAD, 6 runs (110 atoms): 3,071 to 3,466 s each on 4 vCPUs (AMD EPYC).", "r²SCAN relaxation of the glass in our DFT code, 6 runs (110 atoms): 198 to 617 s each on 16 vCPUs (AMD EPYC, Intel Xeon).", "levels of the glass in our DFT code, once with HSE06 and twice with dielectric-dependent PBE0, 6 runs (110 atoms): 205 to 353 s each on 16 vCPUs (AMD EPYC, Intel Xeon).", "melt and quench of the insulator on the channel with PET-MAD, 10 runs (288 atoms): 1,504 to 2,338 s each on 16 vCPUs (AMD EPYC).", "r²SCAN relaxation of the stack in our DFT code, 10 runs (384 atoms): 191 to 587 s each on 16 vCPUs (AMD EPYC)."]}